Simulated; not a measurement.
{"formula": "Ge2SeS", "space_group": "P2_1/m", "property": "point defect", "of": {"defect": "Eu on Ge's site", "site": ["Ge", "2e", 0.1103, 0.25, 0.3669]}, "method": {"name": "HSE06 supercell at one k-point, with the atoms held where r²SCAN+rVV10 left them after a search in PBEsol, and corrected for its size", "program": "VASP 6.6.1, with our DFT code for the band gap and the permittivities, and pydefect 0.10.1 for the correction", "known_error": "Levels of a 4f shell weren't checked against measurement, but in r²SCAN Eu's lay 1.1 and 2.9 eV nearer the valence band, in two crystals, than an empirical model of spectra puts them."}, "notes": ["Charges from +3 to −1 were calculated, in a supercell of 48 atoms whose images lie 9.7 Å apart. There, at one mean-value k-point, away from Γ, VASP relaxed 16 defect structures with PBEsol, and then, with r²SCAN+rVV10, the best at each charge that the defect held. A relaxation stops, often at its first step in the second functional, once it is predicted to gain under 4 meV more in the first or 8 meV in the second, and that gain is counted. One that runs out of steps may have up to 50 meV left. The size correction (after Kumagai and Oba) uses a static permittivity of 17 to 22 by axis. Of two sites it is on the one that is lowest at a charge of +1, by 0.00 eV in PBEsol. Its other charges were started only there, and on another site its levels may differ.", "Each charge's spin was set by Hund's rule.", "The remaining notes are on the crystal's structure and ground state.", "The gap in r²SCAN+rVV10 is typically 20 to 30% too narrow, by our tests."], "caution": "Some of these results are doubtful; see the notes after them.", "values": {"stable_charges": null, "transition_levels": null}, "structure": {"cell": {"a": 4.499, "b": 3.708, "c": 10.725, "beta": 90.54}, "sites": [["Ge", "2e", 0.1103, 0.25, 0.3669], ["Ge", "2e", 0.3631, 0.25, 0.8847], ["Se", "2e", 0.5082, 0.25, 0.6536], ["S", "2e", 0.9856, 0.25, 0.1462]], "relaxed_in": "r²SCAN+rVV10", "starting_structure": "an ordered model of a disordered alloy, made by putting other elements into a structure from the Materials Project or the Crystallography Open Database and relaxing it with the learned potential PET-OMat"}, "ground_state": {"method": "r²SCAN+rVV10", "program": "our DFT code", "energy_above_hull_meV_per_atom": 30, "magnetic_order": "none"}, "notes_on_the_results": {"notes": ["VASP then ran HSE06 on two of the defect's structures and on the perfect cell, with the atoms held. Those are the states that were stable in r²SCAN or might become so, and the hybrid hasn't tested any other charge. The valence-band top is the perfect cell's highest level, moved by r²SCAN's step from its k-point to the true top, and the gap of 1.5 eV is HSE06's by our DFT code.", "Its levels in HSE06 aren't settled, since not every run finished soundly.", "Counting from the valence-band top, the study from r²SCAN+rVV10's energies, in the same gap, has no level in the gap.", "These further numbers aren't settled. HSE06 has only a state at a charge of 0, and so no level."]}, "run_times": {"this_property": ["Our DFT code, r²SCAN single point, 2 runs (8 atoms): 7 s (60 k-points) and 12 s (200 k-points) on 4 vCPUs (AMD EPYC).", "Our DFT code, r²SCAN single point with band energies, 3 runs (8 atoms): from 6 s (60 k-points, bands at 24 k-points) to 16 s (60 k-points, bands at 110 k-points) on 4 vCPUs (AMD EPYC), summing to 33 s.", "Our DFT code, HSE06 single point with band energies (8 atoms, 96 k-points, bands at 4 k-points): 1.8 min on 16 vCPUs (AMD EPYC).", "Our DFT code, r²SCAN DFPT Γ-point phonons, permittivity and Born charges with their ground state (8 atoms, 120 k-points, 360-point k-mesh for the density and further k-points of its own for the field's response): 2.0 min on 16 vCPUs (AMD EPYC).", "pydefect, finite-size charge corrections, 15 runs: 2 s each on 4 vCPUs, summing to 30 s.", "Its runs, timed or not, include those on the perfect crystal, and the semilocal search for the defect's structures."]}}